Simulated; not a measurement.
{"material": "amorphous SiO₂/largely crystalline HfO₂ with an oxide layer of 50% B and 50% Sc", "family": "dipole layers between amorphous silica and largely crystalline hafnia", "design": {"dopant": "B", "codopant": "Sc", "share": 50}, "added_cations_1e14_per_cm2": {"B": 3.63, "Sc": 3.63}, "method": "Learned potentials made this structure. NEP89 quenched the two films, and PET-MAD relaxed them, and then, with every mass set to 25 u, melted the middle of the stack at 5000 K, held it at 3200 K for 4.5 ps, cooled it to 1400 K in 9 ps and then to 100 K, and relaxed it. r²SCAN at 500 eV (PAW, Γ point, dipole correction) then relaxed it for up to 12 steps, towards 0.12 eV/Å. Atoms tagged 0 stayed where the potentials put them, and those tagged 2 moved as one body. The undoped stacks' and crystalline oxides' values were calculated beforehand in the DFT code, with the same PAW files. A threshold shift is the vacuum step of a blank, which is the same stack with a layer of HfO₂, less this stack's.", "check_against_measurements": "This method missed its check: for six elements, differences between mean shifts were 0.32 V off, where 0.25 was allowed and predicting no change gives 0.44. That supports a large change's direction, and not its size. The other quantities are unchecked. No measured shift was compared for B. Measured with Sc alone, in other stacks: −0.05 V for a whole film of its oxide, with fixed charge taken out (Adachi et al., ECS Transactions 11(4), 157, 2007).", "limits": "There is no silicon channel, gate metal or fixed charge, and the layer was put at the interface by hand. The potentials have no explicit long-range electrostatics. PET-MAD's energies favour large dipoles more than r²SCAN's do, so it probably exaggerates differences between layers. The slab's free faces can set its gap. The melt's height is fixed by an assumed volume for each oxide, which the added thickness mostly repeats.", "note": "This is one small glass. Its step scatters from glass to glass by 0.6 to 1.2 V, depending on the layer, so only the mean of many is a prediction. A state's shares are as the DFT code divides it among the atoms, and another division would give other shares.", "zero_of_the_shifts": "The blank only adds HfO₂ to HfO₂, which should shift nothing, yet its vacuum step lies 0.26 ± 0.05 V from that of the stack with no layer, for an unknown cause. So the zero of these shifts is unsure by about that much, and those from the blank were mostly more negative than the measured ones. This layer's mean shift is negative from the blank and positive from the stack with no layer, so the calculation doesn't show which way it moves a threshold.", "threshold_shift_of_all_cells_V": {"mean": -0.208, "standard_error": 0.075, "cells": 126, "mean_from_the_stack_with_no_layer": 0.061}, "r2SCAN": {"vacuum_step_hafnia_less_silica_eV": 0.157, "slab_gap_eV": 3.705, "highest_filled_state_shares": {"O": 0.95, "Si": 0.0, "Hf": 0.05, "B": 0.0, "Sc": 0.0}, "lowest_empty_state_shares": {"O": 0.35, "Si": 0.03, "Hf": 0.07, "B": 0.0, "Sc": 0.54}, "threshold_shift_V": -1.522, "largest_force_left_eV_per_angstrom": 0.067, "dopants": {"B": {"effective_coordination_number": 2.98, "oxygen_bond_angstrom": 1.372, "share_of_its_oxygens_on_Si": 0.33, "share_of_its_oxygens_on_Hf": 0.42}, "Sc": {"effective_coordination_number": 4.43, "oxygen_bond_angstrom": 2.033, "share_of_its_oxygens_on_Si": 0.25, "share_of_its_oxygens_on_Hf": 0.56}}, "Si_O_Si_bridges": 43, "oxygens_on_one_Si": 10, "O_O_bonds": 0}, "structure_from_the_learned_potentials": {"cell_angstrom": [10.5, 10.5, 29.0], "elements": "O O O O O Si Si O Si Si Si Si O O O O O O Si O O O Si O Si Si O Si Si O O O O O O Si O O O O Si O O O O Si Si Si O O O Si Si Si O O O O O O O Si O O O Si O O Si Si O O Hf O O O Hf Hf O O O O Hf O O Hf O O Hf O Hf O O O Hf O O O O O Hf Hf O O O O O O O Hf O O O O O O O Hf Hf Hf Hf O O O O O Hf O O Hf Hf O O Hf Hf O O Hf Hf O Hf Hf O O O O O O B Sc Sc O O O O O Sc O O B B Sc B O", "tags": "00011101110100101100001110110011101000110001010010101100001001111000111112211211212111211122221112222112222221121112112221112222221211211211122111111111111111111111", "positions_angstrom": [[0.65, 7.372, 8.842], [7.923, 1.244, 9.071], [8.606, 9.774, 6.058], [2.69, 3.338, 13.416], [2.62, 9.61, 10.73], [7.419, 7.088, 10.219], [7.054, 9.508, 6.5], [7.03, 5.834, 11.145], [8.1, 2.835, 9.431], [6.177, 4.462, 11.241], [3.577, 5.791, 7.433], [3.138, 8.364, 11.593], [9.646, 9.429, 8.365], [1.666, 3.479, 5.506], [6.532, 8.36, 10.723], [0.365, 2.667, 7.604], [0.269, 3.482, 12.54], [3.674, 7.135, 10.694], [6.63, 6.561, 7.236], [2.725, 1.775, 7.127], [2.504, 6.864, 6.833], [7.392, 6.573, 8.68], [2.818, 1.703, 13.169], [1.807, 0.9, 14.098], [8.199, 0.169, 12.997], [6.426, 0.661, 8.808], [5.657, 0.272, 10.218], [9.963, 2.307, 11.772], [10.016, 9.482, 6.797], [9.395, 3.806, 5.733], [9.368, 2.979, 10.42], [8.966, 7.492, 10.305], [4.511, 9.106, 12.27], [0.58, 0.2, 6.614], [6.575, 10.403, 12.695], [1.262, 1.297, 7.617], [8.175, 3.65, 8.046], [7.003, 2.709, 5.806], [6.789, 3.338, 10.25], [4.646, 4.706, 10.778], [0.353, 3.848, 6.457], [1.536, 0.612, 9.046], [5.041, 6.431, 7.524], [2.84, 1.455, 11.555], [3.737, 4.37, 6.687], [0.87, 7.92, 13.718], [5.783, 1.675, 6.116], [3.136, 2.977, 6.122], [8.766, 1.677, 12.72], [4.432, 2.27, 5.389], [7.984, 9.828, 17.305], [7.929, 3.869, 6.459], [3.307, 5.562, 10.443], [1.818, 0.519, 10.644], [6.676, 9.743, 8.073], [6.801, 7.912, 6.331], [5.627, 1.62, 7.75], [6.175, 0.134, 5.674], [9.886, 7.407, 14.233], [0.434, 5.36, 7.074], [0.163, 8.031, 6.38], [10.072, 8.352, 9.511], [0.285, 9.081, 10.748], [4.308, 1.575, 13.868], [1.794, 8.007, 15.04], [0.928, 6.899, 7.287], [2.892, 5.455, 8.864], [7.207, 5.324, 6.349], [5.834, 9.649, 11.394], [1.574, 4.423, 12.834], [2.123, 5.018, 11.417], [1.372, 5.51, 14.003], [3.957, 8.904, 17.648], [1.639, 0.168, 21.598], [10.383, 8.273, 23.608], [6.915, 5.746, 14.149], [5.677, 6.267, 15.684], [3.386, 1.584, 22.082], [5.185, 7.576, 18.533], [1.497, 0.908, 17.406], [6.888, 0.215, 23.553], [4.385, 2.627, 17.206], [10.384, 6.833, 22.085], [5.643, 5.29, 17.35], [8.487, 10.065, 14.447], [7.13, 8.027, 18.383], [5.135, 7.948, 21.795], [6.942, 7.801, 16.114], [0.352, 8.032, 18.24], [7.473, 9.219, 19.792], [5.136, 9.421, 23.183], [8.647, 5.419, 21.599], [3.386, 0.215, 23.555], [8.632, 7.945, 21.797], [8.537, 0.343, 19.433], [1.538, 6.356, 17.588], [0.36, 9.375, 13.088], [6.882, 8.274, 23.611], [5.135, 2.699, 21.791], [6.887, 5.464, 23.554], [5.136, 4.17, 23.182], [1.666, 5.303, 19.461], [0.416, 1.058, 11.338], [10.388, 5.464, 23.558], [3.386, 5.466, 23.556], [3.386, 8.275, 23.609], [8.647, 0.168, 21.599], [1.638, 5.418, 21.599], [10.388, 0.213, 23.556], [8.967, 5.404, 19.361], [10.273, 1.465, 19.939], [8.636, 2.696, 21.796], [3.368, 6.401, 20.002], [0.096, 6.756, 19.887], [0.054, 4.22, 19.473], [1.635, 7.946, 21.798], [8.326, 4.409, 17.849], [2.442, 6.124, 15.691], [3.384, 6.835, 22.084], [6.883, 6.835, 22.085], [1.636, 9.42, 23.184], [7.023, 6.361, 19.789], [6.908, 1.387, 20.062], [8.966, 7.159, 17.918], [5.14, 0.172, 21.598], [10.388, 3.023, 23.606], [8.636, 9.419, 23.184], [6.884, 3.025, 23.608], [1.638, 2.696, 21.795], [1.638, 4.169, 23.184], [8.824, 8.482, 15.562], [3.388, 3.024, 23.608], [4.007, 7.332, 16.229], [5.095, 1.609, 19.203], [6.885, 1.586, 22.083], [3.238, 1.423, 19.907], [6.262, 3.889, 12.764], [8.639, 4.17, 23.183], [5.108, 5.527, 19.383], [5.112, 10.357, 18.276], [1.411, 0.476, 19.315], [10.387, 1.583, 22.082], [5.137, 5.42, 21.597], [5.812, 3.595, 19.199], [8.852, 9.745, 11.847], [3.237, 4.155, 18.72], [3.63, 9.933, 15.87], [10.269, 9.601, 19.27], [6.557, 4.461, 13.986], [6.757, 3.516, 17.353], [1.612, 10.337, 15.791], [10.482, 9.054, 16.493], [6.372, 0.401, 15.802], [6.229, 3.727, 15.15], [2.715, 4.053, 16.397], [2.057, 7.674, 12.562], [4.194, 3.354, 15.072], [2.208, 9.043, 18.56], [7.429, 1.537, 17.628], [7.209, 0.421, 16.868], [10.175, 9.437, 11.914], [5.044, 10.373, 14.565], [3.405, 3.577, 17.49], [4.104, 5.347, 14.699]]}, "structure_after_r2SCAN": {"cell_angstrom": [10.5, 10.5, 29.0], "elements": "O O O O O Si Si O Si Si Si Si O O O O O O Si O O O Si O Si Si O Si Si O O O O O O Si O O O O Si O O O O Si Si Si O O O Si Si Si O O O O O O O Si O O O Si O O Si Si O O Hf O O O Hf Hf O O O O Hf O O Hf O O Hf O Hf O O O Hf O O O O O Hf Hf O O O O O O O Hf O O O O O O O Hf Hf Hf Hf O O O O O Hf O O Hf Hf O O Hf Hf O O Hf Hf O Hf Hf O O O O O O B Sc Sc O O O O O Sc O O B B Sc B O", "tags": "00011101110100101100001110110011101000110001010010101100001001111000111112211211212111211122221112222112222221121112112221112222221211211211122111111111111111111111", "positions_angstrom": [[0.65, 7.372, 8.842], [7.923, 1.244, 9.071], [8.606, 9.774, 6.058], [2.84, 3.551, 13.28], [2.71, 9.804, 10.807], [7.478, 7.114, 10.204], [7.054, 9.508, 6.5], [7.098, 5.85, 11.096], [8.097, 2.843, 9.431], [6.195, 4.519, 11.179], [3.577, 5.791, 7.433], [3.214, 8.476, 11.54], [9.646, 9.429, 8.365], [1.666, 3.479, 5.506], [6.606, 8.396, 10.69], [0.365, 2.667, 7.604], [0.339, 3.632, 12.492], [3.696, 7.275, 10.565], [6.63, 6.561, 7.236], [2.725, 1.775, 7.127], [2.504, 6.864, 6.833], [7.392, 6.573, 8.68], [3.009, 1.938, 12.981], [2.001, 1.1, 13.864], [8.316, 0.302, 12.909], [6.426, 0.661, 8.808], [5.653, 0.289, 10.2], [10.034, 2.452, 11.732], [10.016, 9.482, 6.797], [9.395, 3.806, 5.733], [9.386, 3.065, 10.372], [9.013, 7.527, 10.315], [4.616, 9.136, 12.238], [0.58, 0.2, 6.614], [6.696, 10.47, 12.604], [1.262, 1.297, 7.617], [8.175, 3.65, 8.046], [7.003, 2.709, 5.806], [6.764, 3.348, 10.213], [4.671, 4.83, 10.749], [0.353, 3.848, 6.457], [1.536, 0.612, 9.046], [5.041, 6.431, 7.524], [2.943, 1.74, 11.355], [3.737, 4.37, 6.687], [1.009, 8.144, 13.642], [5.783, 1.675, 6.116], [3.136, 2.977, 6.122], [8.822, 1.831, 12.651], [4.432, 2.27, 5.389], [8.237, 10.185, 17.074], [7.929, 3.869, 6.459], [3.333, 5.683, 10.414], [1.904, 0.693, 10.622], [6.676, 9.743, 8.073], [6.801, 7.912, 6.331], [5.627, 1.62, 7.75], [6.175, 0.134, 5.674], [10.066, 7.587, 14.158], [0.434, 5.36, 7.074], [0.163, 8.031, 6.38], [10.111, 8.381, 9.518], [0.384, 9.126, 10.699], [4.507, 1.803, 13.634], [2.005, 8.25, 14.9], [0.928, 6.899, 7.287], [2.892, 5.455, 8.864], [7.207, 5.324, 6.349], [5.918, 9.679, 11.361], [1.641, 4.583, 12.793], [2.127, 5.197, 11.365], [1.499, 5.644, 13.977], [4.249, 9.189, 17.417], [1.992, 0.537, 21.319], [10.736, 8.642, 23.329], [7.166, 5.927, 13.933], [5.929, 6.577, 15.441], [3.739, 1.954, 21.803], [5.463, 7.876, 18.313], [1.78, 1.32, 17.17], [7.241, 0.584, 23.274], [4.674, 2.9, 16.993], [10.737, 7.202, 21.806], [5.932, 5.623, 17.1], [8.673, 10.22, 14.327], [7.372, 8.413, 18.178], [5.488, 8.317, 21.516], [7.113, 8.141, 15.902], [0.674, 8.402, 18.002], [7.798, 9.566, 19.583], [5.489, 9.79, 22.904], [9.0, 5.788, 21.32], [3.739, 0.584, 23.276], [8.986, 8.314, 21.518], [8.879, 0.677, 19.186], [1.848, 6.69, 17.373], [0.499, 9.582, 13.0], [7.235, 8.643, 23.332], [5.488, 3.068, 21.512], [7.24, 5.833, 23.275], [5.489, 4.54, 22.903], [1.993, 5.628, 19.212], [0.499, 1.208, 11.305], [10.742, 5.833, 23.279], [3.739, 5.835, 23.277], [3.74, 8.644, 23.33], [9.0, 0.537, 21.32], [1.991, 5.787, 21.32], [10.741, 0.582, 23.277], [9.285, 5.771, 19.095], [10.613, 1.833, 19.657], [8.989, 3.065, 21.517], [3.684, 6.746, 19.725], [0.392, 7.115, 19.602], [0.355, 4.588, 19.214], [1.988, 8.315, 21.519], [8.641, 4.841, 17.548], [2.703, 6.381, 15.501], [3.737, 7.204, 21.805], [7.236, 7.204, 21.806], [1.989, 9.79, 22.905], [7.356, 6.719, 19.519], [7.276, 1.749, 19.784], [9.246, 7.612, 17.577], [5.494, 0.541, 21.319], [10.741, 3.393, 23.327], [8.989, 9.788, 22.905], [7.237, 3.394, 23.328], [1.992, 3.065, 21.515], [1.991, 4.539, 22.904], [9.069, 8.694, 15.512], [3.741, 3.393, 23.329], [4.27, 7.632, 15.983], [5.467, 1.898, 18.922], [7.238, 1.955, 21.804], [3.599, 1.758, 19.617], [6.304, 4.003, 12.709], [8.992, 4.539, 22.904], [5.424, 5.846, 19.143], [5.474, 10.601, 18.018], [1.754, 0.85, 19.069], [10.74, 1.952, 21.803], [5.49, 5.79, 21.318], [6.136, 3.922, 18.937], [8.979, 9.916, 11.734], [3.554, 4.475, 18.491], [3.849, 10.233, 15.686], [10.609, 9.955, 19.046], [6.763, 4.65, 13.85], [7.087, 3.876, 17.11], [1.84, 10.658, 15.63], [10.754, 9.443, 16.285], [6.609, 0.713, 15.548], [6.492, 3.946, 15.025], [3.01, 4.323, 16.188], [2.124, 7.768, 12.469], [4.453, 3.61, 14.851], [2.504, 9.419, 18.286], [7.642, 1.89, 17.349], [7.447, 0.755, 16.613], [10.296, 9.584, 11.837], [5.253, 10.615, 14.399], [3.71, 3.855, 17.282], [4.358, 5.606, 14.463]]}, "run_times": ["melt and quench of 2 cells with the learned potential PET-MAD, 64 runs (164 atoms): 2,344 to 6,112 s each on 4 vCPUs (AMD EPYC, Intel Xeon).", "r²SCAN relaxation, 128 runs (164 atoms): 100 to 1,274 s each on 16 vCPUs (AMD EPYC, Intel Xeon).", "HSE06 single point, 4 runs (164 atoms): 484 to 896 s each on 16 vCPUs (AMD EPYC, Intel Xeon)."]}